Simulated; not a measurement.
{"formula": "Li4TaNb3O12", "space_group": "R3", "property": "vacancy", "of": {"defect": "Ta vacancy", "charge": 0}, "method": {"name": "r²SCAN supercell, relaxed in a fixed cell", "program": "dft", "known_error": "In 25 pure metals the vacancy's energy was 0.3 eV from the measured one on average and up to 1.1 eV off, and five vacancies other than O's in compounds with a gap were 0.2 to 1.1 eV too low; no alloy or metallic compound was checked, and of magnetic compounds only two oxides, whose O vacancies were 0.3 and 0.9 eV too high."}, "notes": ["It is in a supercell of 80 atoms that repeats every 10.3 Å.", "In the compound the chemical potential of Ta is at most its element's, and wherever it is lower, the vacancy costs less by as much.", "Only the neutral defect was calculated, though in a crystal with a gap a charged one may cost less.", "The values leave out spin–orbit coupling.", "The remaining notes are on the crystal's structure and ground state.", "In a wide-gap oxide of Ti, V, Nb, Ta, Mo or W, the gap in r²SCAN is typically 0 to 15% below the measured edge of absorption, by our tests."], "structure": {"cell": {"a": 5.137, "c": 27.725}, "sites": [["Li", "3a", 0, 0, 0], ["Li", "3a", 0, 0, 0.248], ["Li", "3a", 0, 0, 0.4984], ["Li", "3a", 0, 0, 0.7486], ["Ta", "3a", 0, 0, 0.3573], ["Nb", "3a", 0, 0, 0.1076], ["Nb", "3a", 0, 0, 0.6077], ["Nb", "3a", 0, 0, 0.8577], ["O", "9b", 0.0099, 0.3783, 0.4732], ["O", "9b", 0.0105, 0.6318, 0.723], ["O", "9b", 0.0101, 0.6316, 0.2232], ["O", "9b", 0.0108, 0.3799, 0.9732]], "relaxed_in": "r²SCAN", "starting_structure": "an ordered model of a disordered alloy, made by putting other elements into a structure from the Materials Project or the Crystallography Open Database and relaxing it with the learned potential PET-OMat"}, "values": {"formation_energy_with_its_atom_put_in_its_element_eV": 14.41, "the_same_with_no_atom_moved_eV": 20.38, "element_as": "bcc Ta (space group Im-3m)", "change_of_net_moment_muB": 1.0}, "ground_state": {"method": "r²SCAN", "program": "dft", "energy_above_hull_meV_per_atom": 1, "magnetic_order": "none"}, "notes_on_the_results": {"notes": ["Relaxing moves the nearest atoms: 6 O by between 0.95 Å inwards and 0.19 Å outwards. That counts only the distance from the site, and the whole move is up to 1.82 Å. The distances that shorten by 0.4 Å or more, to under 3.6 Å, are 2 O–O from 2.88 to 1.35 Å, 1 Nb–O from 4.63 to 3.26 Å, 1 Nb–O from 3.84 to 3.36 Å, 1 Li–O from 3.44 to 2.96 Å, 1 Li–O from 4.60 to 3.01 Å, 1 Li–O from 4.68 to 3.18 Å and 7 more, which may include new bonds.", "The crystal's gap in r²SCAN is 4.00 eV, and the vacancy leaves 1.0 electrons in it, about 0.4 eV above the valence band, and 1.0 empty states in it, about 2.1 eV above the valence band.", "A learned potential (PET-OMat) gave DFT its first guess. It also pushed the atoms around this vacancy to look for other minima, and found five low ones, of which DFT took the two lowest. One of those led DFT to the form that counts. Such a search can miss a still lower one. Six further starting structures for DFT had a new bond or two between the vacancy's anions. Those gave no clearly lower form. Also relaxed: the same site from a starting structure with bonded anions, 0.76 eV higher (its largest move is O's 1.74 Å, its shortest new contact is O–O at 1.30 Å and its highest filled level lies about 0.3 eV above the valence band); the same site from a starting structure with bonded anions, 1.28 eV higher (its largest move is O's 1.75 Å and its shortest new contact is O–O at 1.30 Å); the same site from a starting structure with bonded anions, 2.51 eV higher (its largest move is Li's 2.66 Å, its shortest new contact is O–O at 1.32 Å and its highest filled level lies about 1.3 eV above the valence band); the same site from a starting structure with bonded anions, 2.57 eV higher; the same site from the undistorted crystal, 4.44 eV higher."]}, "run_times": {"this_property": ["The learned potential PET-OMat, relaxations of a supercell with a vacancy (79 atoms, 1 defect position): 2.1 min on 16 vCPUs (AMD EPYC).", "r²SCAN relaxation in a fixed cell, 19 runs (2×2×2 k-mesh): from 26 s (80 atoms, 6 steps) to 2.9 min (79 atoms, spin-polarised, 20 steps) on 16 vCPUs (AMD EPYC), summing to 25 min.", "r²SCAN single point, 20 runs (79 atoms, spin-polarised): from 21 s (2×2×2 k-mesh) to 81 s (25 k-points) on 16 vCPUs (AMD EPYC), summing to 13 min.", "r²SCAN single point (20 atoms, 100 k-points): 15 s on 4 vCPUs (AMD EPYC).", "Together these used 11 vCPU-hours.", "Its runs, timed or not, include those on the perfect crystal, but not any shared ones behind its element's energy."]}}